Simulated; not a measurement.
{"step": "AlH3(N(CH3)3)* → AlH2(N(CH3)3)* + H*", "face": "Ir(111)", "about": "Part of a network of reactions for the thermal atomic layer deposition of Ir on itself. The slab was cut from the crystal at rev-vdW-DF2's lattice (a = 3.859 Å), and is 11.1 Å thick, with its lowest 67% of atoms held. In rev-vdW-DF2's tests of this slab with Cl, CO and an adatom, a finer k-mesh than the energies' moved an energy of adsorption by up to 0.02 eV (1.0%), a wider cell (where the site was the same) by 0.05 eV (2.3%), and more held layers by 0.06 eV (2.9%), where the percentages are of those energies' mean size.", "method": "Plane-wave PAW DFT in our DFT code. rev-vdW-DF2 made the structures and vibrations, from starts that learned potentials proposed, and r²SCAN+rVV10, optB88-vdW and RPBE are single points on those structures. optB88-vdW is close kin to rev-vdW-DF2, so their agreement shows little, and RPBE has no dispersion, so it binds large fragments too weakly. A star marks what is adsorbed. Each fragment is alone in its cell on a clean face, where a film that grows is crowded and rough. Energies are electronic, with no zero-point energy unless they say so. The slab is Ir96, with its lowest 64 atoms held, in a cell of 1.03 nm² by 30 Å, with a dipole correction. Its k-mesh is 2×2 shifted for structures and 3×3 shifted for energies, which are extrapolated from a Gaussian smearing of 0.2 eV. Each energy had a search for lower electronic states. rev-vdW-DF2's also tested for a magnet, and the other methods have spin only where it found one. Wavenumbers are with the slab held still, so by the reduced mass the stretch of a bond to one of its atoms is too low, by up to about half where that atom is much the lighter. Reactants and products are each at their lowest found, and apart, from runs that aren't among those timed here. For a metal complex that any cycle doses, a whole silane, H2, O2, O3 and N2O, that is only among the forms in which it lands from the gas. Free molecules and solids were relaxed in rev-vdW-DF2 too, in cells and meshes of their own, and each method has one cutoff for them and the slab. Atoms count as bonded within 1.22 times the sum of their covalent radii plus 0.1 Å, and hollows of different stacking aren't told apart.", "search": "The learned potential PET-MAD began 18 scans and 40 guesses with the bonds half made, and refined the lowest, which it also tried at 24 other places. Another learned potential climbed from 32 copies of the lowest tops. DFT tried 2 of the lowest paths, and a lower one may exist. Moves between sites and conformers are taken to be faster than the step. One calculator jumped between all these structures, which is the likely cause of any warning on its trajectory's energy.", "known_errors": ["Against 15 barriers of small molecules on Ru, Rh, Ir and NiAl, derived from measurements (three are those of functionals that match molecular beams, one of them RPBE), the mean absolute error was 0.41 eV (46% of the mean size) in rev-vdW-DF2, 0.50 (55%) in r²SCAN+rVV10, 0.35 (39%) in optB88-vdW and 0.16 (18%) in RPBE. On average rev-vdW-DF2 put the 7 from the gas 0.56 eV (77%) too low, the 5 splittings on the surface 0.29 eV (31%) too low and the 3 recombinations 0.28 eV (22%) too high. In rev-vdW-DF2, 29 differences between them of over 0.2 eV (0.87 on average) were 58% off, and 86% had the right sign. So rev-vdW-DF2 missed our pass mark (0.2 eV and 25%, with differences under 50% off and 85% right in sign). RPBE met it. Trends between faces are barely tested. No measured case had a halogen, a precursor or a large ligand, or was on Mo or a silicide.", "In all 26 whole reactions that were checked against tabulated enthalpies (of metal halides, carbonyls and RuO₄), all four methods put the way from the gaseous precursor to the film too far uphill, by a mean 1.6 to 1.9 eV a molecule (47% to 57% of the mean size). Their spread doesn't show this error, and how it's shared among the steps is unknown.", "A random 162 steps were searched again on PET-MAD alone, about three times as hard and from another seed. In rev-vdW-DF2 its top was over 0.1 eV lower (about 14% of a typical barrier) in 24, and that much higher in 11. Only 10 of the lower ones were converged saddles that lead to the products, and those were at most 0.5 eV lower.", "As a test of the program alone, VASP made r²SCAN+rVV10 single points on the same structures for 1099 steps of smaller fragments without spin. Its barriers differed from our DFT code's by a mean 0.004 eV (0.6% of their mean size), and by at most 0.03."], "outcome": "The top is a saddle that was converged on DFT's forces, with a negative curvature along its mode. DFT relaxations from its two sides gave the structures before and after it. Those could stop at 0.05 eV/Å, so either may be a shelf and no true minimum.", "top_above_the_reactants_eV": {"rev-vdW-DF2": 0.11, "r²SCAN+rVV10": 0.14, "optB88-vdW": 0.13, "RPBE": 0.12, "range": "0.03 eV, 24% of their mean size (0.03 eV without RPBE)"}, "top_above_the_free_molecule_eV": {"rev-vdW-DF2": -4.38, "r²SCAN+rVV10": -5.14, "optB88-vdW": -4.14, "RPBE": -3.21, "range": "1.93 eV, 46% of their mean size (1.00 eV without RPBE)", "signs": "agree"}, "reaction_energy_eV": {"rev-vdW-DF2": -0.08, "r²SCAN+rVV10": -0.05, "optB88-vdW": -0.09, "RPBE": -0.1, "range": "0.05 eV, of values near zero (0.04 eV without RPBE)", "signs": "agree"}, "rates": {"about": "By transition-state theory, at kT/h over the highest in free energy of the top and the two sides, with no tunnelling, diffusion or count of equivalent paths. Where two fragments meet, a constant is per site, and is to be multiplied by both coverages. The adsorbate's atoms vibrate harmonically on a rigid slab, with imaginary modes and those under 50 cm⁻¹ raised to that, which understates the entropy of what is loosely bound.", "°C": [200, 300, 400], "forward": {"rev-vdW-DF2_zero_point_change_to_the_top_eV": -0.05, "rev-vdW-DF2_prefactor_over_the_top_at_300_°C_per_s": "1.1e+13", "log10_rate_constant_per_s": {"rev-vdW-DF2": [12.3, 12.5, 12.6], "r²SCAN+rVV10": [12.0, 12.2, 12.4], "optB88-vdW": [12.2, 12.4, 12.5], "RPBE": [12.3, 12.5, 12.6], "range": [0.3, 0.3, 0.2], "range_without_RPBE": [0.3, 0.3, 0.2]}}, "backward": {"rev-vdW-DF2_zero_point_change_to_the_top_eV": -0.04, "rev-vdW-DF2_prefactor_over_the_top_at_300_°C_per_s": "6.8e+12", "log10_rate_constant_per_s": {"rev-vdW-DF2": [11.2, 11.5, 11.8], "r²SCAN+rVV10": [11.2, 11.5, 11.7], "optB88-vdW": [10.9, 11.3, 11.5], "RPBE": [11.0, 11.3, 11.6], "range": [0.3, 0.2, 0.3], "range_without_RPBE": [0.3, 0.2, 0.3]}}, "from_the_gas": {"about": "Of an ideal gas that is trapped at every collision, and then either leaves or takes this step, on 15 sites a nm².", "collisions_per_site_and_s_at_10_Pa": [8600.0, 7800.0, 7200.0], "log10_chance_per_collision": {"rev-vdW-DF2": [0.0, 0.0, 0.0], "r²SCAN+rVV10": [0.0, 0.0, 0.0], "optB88-vdW": [0.0, 0.0, 0.0], "RPBE": [0.0, 0.0, 0.0], "range": [0.0, 0.0, 0.0], "range_without_RPBE": [0.0, 0.0, 0.0]}}}, "in_rev-vdW-DF2": {"apart": {"AlH3(N(CH3)3)*": "Al to 3 Ir; H to 1 Ir (×3)", "AlH2(N(CH3)3)*": "Al to 3 Ir; H to 1 Ir (×2)", "H*": "H to 1 Ir"}, "along_the_path": {"before": {"eV_against_the_top_on_the_structures_mesh": -0.1, "parting_Al1–H15_Å": 1.99, "bonded": "Al to 3 Ir; H to 1 Ir (×3)"}, "top": {"eV_against_the_top_on_the_structures_mesh": 0.0, "parting_Al1–H15_Å": 2.64, "bonded": "Al to 3 Ir; H to 1 Ir (×3)"}, "after": {"eV_against_the_top_on_the_structures_mesh": -0.01, "parting_Al1–H15_Å": 2.85, "bonded": "Al to 3 Ir; H to 2 Ir; H to 1 Ir (×2)"}}, "at_the_top": {"bonds_to_the_slab_Å": {"Al1–Ir(s)": [2.37, 2.4, 2.42], "H15–Ir(s)": [1.66], "H16–Ir(s)": [1.65], "H17–Ir(s)": [1.65]}, "own_bonds_Å": {"Al1–N6": 1.98, "C2–N6": 1.49, "N6–C7": 1.49, "N6–C11": 1.49, "Al1–H16": 1.99, "Al1–H17": 2.0}, "bader_charge_e": 1.52, "bader_charges_e": {"Al1": 2.17, "C2": 0.27, "N6": -1.17, "C7": 0.28, "C11": 0.27}, "work_function_eV": {"clean": 5.75, "with_it": 2.94}, "d_band_centre_of_the_bonded_atoms_when_clean_eV": -2.13, "largest_move_of_a_slab_atom_Å": 0.17, "wavenumbers_cm-1": "363i 41 45 57 156 166 170 227 272 276 284 293 329 384 406 406 408 424 574 637 657 797 969 975 1037 1085 1086 1223 1223 1230 1396 1397 1426 1432 1433 1437 1454 1456 1463 1794 1875 1894 2935 2937 2940 3019 3020 3020 3040 3043 3044", "structure_Å": "Al1 0.00 0.00 1.81; C2 -1.22 0.93 4.19; H3 -2.11 0.37 3.87; H4 -1.23 1.05 5.28; H5 -1.21 1.91 3.69; N6 0.00 0.17 3.78; C7 0.01 -1.18 4.41; H8 0.90 -1.73 4.08; H9 0.02 -1.07 5.51; H10 -0.88 -1.73 4.09; C11 1.23 0.94 4.16; H12 1.22 1.91 3.65; H13 1.24 1.08 5.26; H14 2.12 0.38 3.85; H15 -0.54 2.55 1.39; H16 -1.69 -1.05 1.75; H17 1.67 -1.09 1.74; Ir(s) -1.48 -0.89 0.12; Ir(s) 1.45 -0.90 0.12; Ir(s) -0.02 1.64 0.10"}}, "doubts": ["Some of these results are doubtful; see the notes after them."], "notes_on_the_results": {"doubts": ["On PET-MAD the molecule broke as it landed in 40 of 112 tries, so it probably also has a faster way to split than this one."]}, "run_times": ["a search for a fragment's poses with the learned potential PET-MAD (113 atoms): 2,632 s on 16 vCPUs (Intel Xeon).", "a search for a step's saddles with the learned potential PET-MAD (113 atoms): 919 s on 16 vCPUs (Intel Xeon).", "rev-vdW-DF2 search for a saddle and its ends in our DFT code, with the learned potential PET-MAD choosing the steps (113 atoms): 2,659 s on 16 vCPUs (Intel Xeon).", "rev-vdW-DF2 relaxation of a slab in our DFT code (96 atoms): 58 s on 16 vCPUs (AMD EPYC).", "rev-vdW-DF2 single point on a slab in our DFT code, with a search for lower electronic states, 3 runs (96 to 113 atoms): 37 to 1,759 s each on 16 vCPUs (AMD EPYC, Intel Xeon).", "r²SCAN+rVV10 single point on a slab in our DFT code, with a search for lower electronic states, 2 runs (96 to 113 atoms): 276 to 288 s each on 16 vCPUs (AMD EPYC).", "optB88-vdW single point on a slab in our DFT code, with a search for lower electronic states, 2 runs (96 to 113 atoms): 70 to 159 s each on 16 vCPUs (AMD EPYC, Intel Xeon).", "RPBE single point on a slab in our DFT code, with a search for lower electronic states, 2 runs (96 to 113 atoms): 52 to 232 s each on 16 vCPUs (AMD EPYC, Intel Xeon).", "searches for saddles and their ends with a learned potential, and not DFT (113 atoms): 20 s on one shared H100.", "rev-vdW-DF2 force constants of an adsorbate by finite differences in our DFT code, 3 runs (113 atoms): 937 to 2,662 s each on 16 vCPUs (AMD EPYC, Intel Xeon)."]}